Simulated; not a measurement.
{"step": "SiHCl* → SiH* + Cl*", "face": "PtSi(011)", "about": "Part of a network of reactions for the thermal atomic layer deposition of PtSi on itself. The slab was cut from the crystal at rev-vdW-DF2's lattice (a = 5.657, b = 3.626, c = 5.967 Å), and is 8.2 Å thick, with its lowest 50% of atoms held and Si outermost. In rev-vdW-DF2 it had the lowest surface energy of 37 endings of 9 low-index faces that aren't polar, each in its smallest cell, at chemical potentials midway between those of the film's equilibria with its two neighbouring solids. In rev-vdW-DF2's tests of this slab with Cl, CO and an adatom, a finer k-mesh than the energies' moved an energy of adsorption by up to 0.02 eV (1.4%), and more held layers by 0.11 eV (9.7%), where the percentages are of those energies' mean size.", "method": "Plane-wave PAW DFT in our DFT code. rev-vdW-DF2 made the structures and vibrations, from starts that learned potentials proposed, and r²SCAN+rVV10, optB88-vdW and RPBE are single points on those structures. optB88-vdW is close kin to rev-vdW-DF2, so their agreement shows little, and RPBE has no dispersion, so it binds large fragments too weakly. A star marks what is adsorbed. Each fragment is alone in its cell on a clean face, where a film that grows is crowded and rough. Energies are electronic, with no zero-point energy unless they say so. The slab is Pt48Si48, with its lowest 48 atoms held, in a cell of 1.58 nm² by 25 Å, with a dipole correction. Its k-mesh is 2×2 shifted for structures and 2×2 shifted for energies, which are extrapolated from a Gaussian smearing of 0.2 eV. Each energy had a search for lower electronic states. rev-vdW-DF2's also tested for a magnet, and the other methods have spin only where it found one. Wavenumbers are with the slab held still, so by the reduced mass the stretch of a bond to one of its atoms is too low, by up to about half where that atom is much the lighter. Reactants and products are each at their lowest found, and apart, from runs that aren't among those timed here. Atoms count as bonded within 1.22 times the sum of their covalent radii plus 0.1 Å, and hollows of different stacking aren't told apart.", "search": "The learned potential PET-MAD began 18 scans and 40 guesses with the bonds half made, and refined the lowest, which it also tried at 24 other places. Another learned potential climbed from 32 copies of the lowest tops. DFT tried 4 of the lowest paths, and a lower one may exist. Moves between sites and conformers are taken to be faster than the step. One calculator jumped between all these structures, which is the likely cause of any warning on its trajectory's energy.", "known_errors": ["Against 15 barriers of small molecules on Ru, Rh, Ir and NiAl, derived from measurements (three are those of functionals that match molecular beams, one of them RPBE), the mean absolute error was 0.41 eV (46% of the mean size) in rev-vdW-DF2, 0.50 (55%) in r²SCAN+rVV10, 0.35 (39%) in optB88-vdW and 0.16 (18%) in RPBE. On average rev-vdW-DF2 put the 7 from the gas 0.56 eV (77%) too low, the 5 splittings on the surface 0.29 eV (31%) too low and the 3 recombinations 0.28 eV (22%) too high. In rev-vdW-DF2, 29 differences between them of over 0.2 eV (0.87 on average) were 58% off, and 86% had the right sign. So rev-vdW-DF2 missed our pass mark (0.2 eV and 25%, with differences under 50% off and 85% right in sign). RPBE met it. Trends between faces are barely tested. No measured case had a halogen, a precursor or a large ligand, or was on Mo or a silicide.", "A random 162 steps were searched again on PET-MAD alone, about three times as hard and from another seed. In rev-vdW-DF2 its top was over 0.1 eV lower (about 14% of a typical barrier) in 24, and that much higher in 11. Only 10 of the lower ones were converged saddles that lead to the products, and those were at most 0.5 eV lower.", "As a test of the program alone, VASP made r²SCAN+rVV10 single points on the same structures for 1099 steps of smaller fragments without spin. Its barriers differed from our DFT code's by a mean 0.004 eV (0.6% of their mean size), and by at most 0.03."], "outcome": "The top is a saddle that was converged on DFT's forces, with a negative curvature along its mode. DFT relaxations from its two sides gave the structures before and after it. Those could stop at 0.05 eV/Å, so either may be a shelf and no true minimum.", "top_above_the_reactants_eV": {"rev-vdW-DF2": 0.39, "r²SCAN+rVV10": 0.42, "optB88-vdW": 0.43, "RPBE": 0.47, "range": "0.08 eV, 19% of their mean size (0.04 eV without RPBE)"}, "reaction_energy_eV": {"rev-vdW-DF2": -0.4, "r²SCAN+rVV10": -0.53, "optB88-vdW": -0.35, "RPBE": -0.37, "range": "0.18 eV, 44% of their mean size (0.18 eV without RPBE)", "signs": "agree"}, "rates": {"about": "By transition-state theory, at kT/h over the highest in free energy of the top and the two sides, with no tunnelling, diffusion or count of equivalent paths. Where two fragments meet, a constant is per site, and is to be multiplied by both coverages. The adsorbate's atoms vibrate harmonically on a rigid slab, with imaginary modes and those under 50 cm⁻¹ raised to that, which understates the entropy of what is loosely bound.", "°C": [200, 300, 400], "forward": {"rev-vdW-DF2_zero_point_change_to_the_top_eV": -0.03, "rev-vdW-DF2_prefactor_over_the_top_at_300_°C_per_s": "1.8e+12", "log10_rate_constant_per_s": {"rev-vdW-DF2": [8.4, 9.1, 9.6], "r²SCAN+rVV10": [8.0, 8.8, 9.3], "optB88-vdW": [8.0, 8.7, 9.3], "RPBE": [7.5, 8.4, 9.0], "range": [0.9, 0.7, 0.6], "range_without_RPBE": [0.4, 0.4, 0.3]}}, "backward": {"rev-vdW-DF2_zero_point_change_to_the_top_eV": -0.01, "rev-vdW-DF2_prefactor_over_the_top_at_300_°C_per_s": "2.9e+12", "log10_rate_constant_per_s": {"rev-vdW-DF2": [4.1, 5.6, 6.6], "r²SCAN+rVV10": [2.4, 4.2, 5.4], "optB88-vdW": [4.2, 5.6, 6.7], "RPBE": [3.6, 5.2, 6.2], "range": [1.8, 1.4, 1.3], "range_without_RPBE": [1.8, 1.4, 1.3]}}}, "in_rev-vdW-DF2": {"apart": {"SiHCl*": "Si to 2 Pt and 1 Si", "Cl*": "Cl to 1 Si", "SiH*": "Si to 2 Pt and 1 Si"}, "along_the_path": {"before": {"eV_against_the_top_on_the_structures_mesh": -0.37, "parting_Si1–Cl3_Å": 2.1, "bonded": "Si to 2 Pt and 1 Si"}, "top": {"eV_against_the_top_on_the_structures_mesh": 0.0, "parting_Si1–Cl3_Å": 2.44, "bonded": "Si to 2 Pt and 1 Si; Cl to 1 Si"}, "after": {"eV_against_the_top_on_the_structures_mesh": -0.83, "parting_Si1–Cl3_Å": 3.97, "bonded": "Si to 2 Pt and 1 Si; Cl to 1 Si"}}, "at_the_top": {"bonds_to_the_slab_Å": {"Si1–Si(s)": [2.39], "Si1–Pt(s)": [2.48, 2.58], "Cl3–Si(s)": [2.4]}, "own_bonds_Å": {"Si1–H2": 1.5, "Si1–Cl3": 2.44}, "bader_charge_e": 0.11, "bader_charges_e": {"Si1": 1.33, "H2": -0.59, "Cl3": -0.64}, "work_function_eV": {"clean": 5.07, "with_it": 4.98}, "d_band_centre_of_the_bonded_atoms_when_clean_eV": -3.4, "largest_move_of_a_slab_atom_Å": 0.37, "wavenumbers_cm-1": "119i 88 141 216 257 283 507 679 2071", "structure_Å": "Si1 0.00 0.00 0.96; H2 0.21 -0.47 2.37; Cl3 -0.26 2.21 1.97; Pt(s) -0.22 1.17 -1.32; Pt(s) 1.74 -0.82 -0.60; Si(s) -2.19 -0.08 -0.01; Si(s) -0.97 3.22 -0.09"}}, "run_times": ["a search for a fragment's poses with the learned potential PET-MAD (99 atoms): 164 s on 16 vCPUs (AMD EPYC).", "a search for a step's saddles with the learned potential PET-MAD (99 atoms): 810 s on 16 vCPUs (AMD EPYC).", "rev-vdW-DF2 search for a saddle and its ends in our DFT code, with the learned potential PET-MAD choosing the steps, 2 runs (99 atoms): 1,294 to 2,843 s each on 16 vCPUs (AMD EPYC, Intel Xeon).", "rev-vdW-DF2 relaxation of a slab in our DFT code (96 atoms): 43 s on 16 vCPUs (AMD EPYC).", "rev-vdW-DF2 single point on a slab in our DFT code, with a search for lower electronic states, 3 runs (96 to 99 atoms): 25 to 337 s each on 16 vCPUs (AMD EPYC).", "r²SCAN+rVV10 single point on a slab in our DFT code, with a search for lower electronic states, 2 runs (96 to 99 atoms): 137 to 183 s each on 16 vCPUs (AMD EPYC).", "optB88-vdW single point on a slab in our DFT code, with a search for lower electronic states, 2 runs (96 to 99 atoms): 42 to 46 s each on 16 vCPUs (AMD EPYC).", "RPBE single point on a slab in our DFT code, with a search for lower electronic states, 2 runs (96 to 99 atoms): 25 to 37 s each on 16 vCPUs (AMD EPYC, Intel Xeon).", "searches for saddles and their ends with a learned potential, and not DFT (99 atoms): 14 s on one shared H100.", "rev-vdW-DF2 force constants of an adsorbate by finite differences in our DFT code (99 atoms): 412 s on 16 vCPUs (AMD EPYC)."]}